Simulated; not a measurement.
{"formula": "BiNiTeO6", "space_group": "P-31c", "property": "orbital make-up of the electronic states", "method": {"name": "r²SCAN+U (U = 2.4 eV on Ni), with Löwdin's projections of the states", "program": "our DFT code", "known_error": "In our tests on eleven compounds of Cr to Ni, VASP's U, which acts on other orbitals than our DFT code's, gave the d states 1 to 9 points more of the valence edge, in one made the lowest empty state another band's, and moved the d states' centre up by up to 0.4 eV and the anion's p down by up to 0.6 in the five where those were compared, while another choice of orbitals often changes a share by 10 to 60% of itself."}, "notes": ["Our DFT code projects the states on free atoms' orbitals, made orthogonal by Löwdin's method, and our own script averages over energy, so counts and shares are approximate.", "A shell's centre is the mean energy of the middle 80% of its filled states, over all its element's atoms, and its marks are the means around their 10% and 90% points. Its count includes its share of the bonds, so a formally empty shell has one too.", "What a shell has below the lowest energy that is counted, as in the 2s bands of N, O and F, is left out, so its count can be short.", "Energies are from the Fermi level, and states are counted down to −12 eV, or −17 for Bi 6s and Te 5s. A shell may have gaps between its marks, so its centre is a mean and needn't be a level. Weight in a distant band can pull a mark far out, and the centre too.", "The U lowers the filled states of the shell that it acts on and raises the empty ones, so these figures depend on its size.", "Densities of states are of both spins, and are converged to about 5%, except beside narrow peaks and in dips. Those at the Fermi level are averaged over about 0.1 eV, so beside a steep edge they take in its tail.", "The rest of the states lies in shells that aren't named, such as most elements' outer s, or in no orbital, as between the atoms. Most metals' empty p shells aren't projected on, so their neighbours' counts and shares take in part of that weight.", "These states are calculated without spin–orbit coupling, which would split Bi 6p and Te 5p.", "The remaining notes are on the crystal's structure and ground state.", "r²SCAN+U can choose the wrong magnetic order, or give one to a crystal that really has none."], "caution": "The crystal's structure or ground state is in some doubt; see the notes after the results.", "values": {"filled_shells": {"Bi 6s": {"electrons_per_atom": 1.8, "centre_eV": -8.39, "lower_mark_eV": -10.9, "upper_mark_eV": -0.9}, "Bi 6p": {"electrons_per_atom": 1.2, "centre_eV": -4.61, "lower_mark_eV": -7.1, "upper_mark_eV": -2.2}, "Ni 3d": {"electrons_per_atom": 8.1, "centre_eV": -3.13, "lower_mark_eV": -5.6, "upper_mark_eV": -1.0}, "Te 5s": {"electrons_per_atom": 0.7, "centre_eV": -9.99, "lower_mark_eV": -11.1, "upper_mark_eV": -7.4}, "Te 5p": {"electrons_per_atom": 1.2, "centre_eV": -5.94, "lower_mark_eV": -6.8, "upper_mark_eV": -3.4}, "O 2p": {"electrons_per_atom": 5.0, "centre_eV": -3.27, "lower_mark_eV": -6.7, "upper_mark_eV": -1.1}}, "states_at_the_fermi_level_per_eV_per_atom": 0.22, "mean_states_per_eV_per_atom_in_ranges_from_the_fermi_level": {"−1.5 to 0 eV": 0.57, "−0.3 to 0 eV": 0.26, "0 to 0.3 eV": 0.19, "0 to 1.5 eV": 0.074}, "shares_at_the_fermi_level_percent": {"O 2p": 66, "Ni 3d": 27, "Bi 6s": 2, "Bi 6p": 1, "the rest": 3}, "states_at_the_fermi_level_per_eV_per_atom_of_its_element": {"Bi 6s": 0.034, "Bi 6p": 0.029, "Ni 3d": 0.52, "Te 5s": 0.002, "Te 5p": 0.008, "O 2p": 0.21}}, "structure": {"cell": {"a": 5.146, "c": 9.828}, "sites": [["Bi", "2b", 0, 0, 0], ["Ni", "2c", "1/3", "2/3", 0.25], ["Te", "2d", "2/3", "1/3", 0.25], ["O", "12i", 0.0077, 0.3698, 0.6408]], "relaxed_in": "r²SCAN+U (U = 2.4 eV on Ni)", "starting_structure": "a calculated one from the Alexandria database"}, "ground_state": {"method": "r²SCAN+U", "program": "our DFT code", "energy_above_hull_meV_per_atom": 8, "magnetic_order": "ferromagnetic"}, "notes_on_the_results": {"notes": ["Within 1.5 eV of the Fermi level the density of states, per eV and atom and averaged over about 0.1 eV, is highest (1.05) at −1.15 eV. It stays above half of that from −2.28 to −0.78 eV, which reaches beyond those 1.5 eV. Within 1.5 eV of the Fermi level it is lowest (0.000) at the upper end of that range.", "The remaining notes are on the crystal's structure and ground state.", "The electrons with a U may settle in several states, and this is the lowest that a search found in this cell.", "The crystal comes out as a metal with its U, which suits insulators: a U favours moments, and an order of charges or orbitals that would open a gap can be missed."]}, "run_times": {"this_property": ["Our DFT code, r²SCAN+U single point with density of states (18 atoms, 256 k-points, 1,575-point k-mesh for the density of states, spin-polarised): 58 s on 16 vCPUs (AMD EPYC)."]}}